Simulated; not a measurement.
{"formula": "Ba2Cu3F12", "space_group": "P-1", "property": "dielectric response", "method": {"name": "PBEsol+U (U = 7 eV on Cu) perturbation theory, at 0 K, in its magnetic order", "program": "dft", "known_error": "In our tests of PBEsol on magnetic insulators, nearly all with a U, the electronic permittivity was typically 17% above the measured one (17 crystals, whose mean errors ran from 5 to 40%), and the static one typically 15% off, mostly too high, and at worst by about 43% (19, many measured at room temperature)."}, "notes": ["The indices and the reflectance, at normal incidence, hold well below the gap and above the vibrations, and the polarisability is by Clausius and Mossotti's relation. A single permittivity is a mean over directions, and the single index and the reflectance follow from the mean electronic permittivity. The principal indices are listed lowest first, and the birefringence is their spread.", "Tensors have x along a and y in the plane of a and b, and a Born tensor is that of the atom at its site's listed position, with a row for each direction of the field. An element's sites are numbered in the structure's order.", "The listed frequencies are harmonic, at Γ and transverse, with each degenerate set given once. Stability away from Γ wasn't calculated.", "The remaining notes are on the crystal's structure and ground state.", "r²SCAN can choose the wrong magnetic order, or give one to a crystal that really has none."], "caution": "Some of these results are doubtful; see the notes after them.", "structure": {"cell": {"a": 5.268, "b": 6.831, "c": 7.389, "alpha": 64.28, "beta": 71.01, "gamma": 73.35}, "sites": [["Ba", "2i", 0.2093, 0.2943, 0.2581], ["Cu", "1a", 0, 0, 0], ["Cu", "2i", 0.44, 0.7227, 0.337], ["F", "2i", 0.0503, 0.7179, 1.0001], ["F", "2i", 0.1066, 0.8861, 0.2586], ["F", "2i", 0.254, 0.4637, 0.5418], ["F", "2i", 0.3771, 0.0311, 0.8401], ["F", "2i", 0.3206, 0.8453, 0.5389], ["F", "2i", 0.4686, 0.4074, 0.8554]], "relaxed_in": "r²SCAN", "starting_structure": "a guess, made by putting other elements into another crystal's structure, and relaxing or resizing it with learned potentials"}, "values": {"static_permittivity": 10.2, "electronic_permittivity": 3.7, "ionic_permittivity": 6.46, "refractive_index": 1.92, "principal_refractive_indices": [1.883, 1.909, 1.975], "birefringence": 0.092, "reflectance_below_the_gap": 0.1, "electronic_polarisability_Å3_per_formula_unit": 25.3, "static_permittivity_tensor": [[10.9, -0.46, 0.4], [-0.46, 9.22, -1.17], [0.4, -1.17, 10.3]], "electronic_permittivity_tensor": [[3.65, 0.02, -0.04], [0.02, 3.67, -0.17], [-0.04, -0.17, 3.77]], "born_charges_e": [{"site": "Ba", "mean": 2.83, "tensor": [[2.69, 0.09, 0.02], [0.07, 3.12, 0.15], [0.03, -0.07, 2.69]]}, {"site": "Cu1", "mean": 2.39, "tensor": [[2.53, 0.15, 0.3], [0.27, 2.26, -0.35], [-0.04, 0.07, 2.38]]}, {"site": "Cu2", "mean": 2.09, "tensor": [[1.69, -0.12, 0.08], [-0.25, 2.39, -0.38], [0.4, -0.47, 2.18]]}, {"site": "F1", "mean": -1.27, "tensor": [[-1.03, -0.12, -0.27], [-0.17, -1.65, 0.12], [-0.15, 0.06, -1.11]]}, {"site": "F2", "mean": -0.92, "tensor": [[-1.11, 0.21, -0.28], [0.24, -0.74, 0.17], [-0.29, 0.15, -0.91]]}, {"site": "F3", "mean": -1.15, "tensor": [[-1.22, 0.1, -0.02], [0.22, -1.13, 0.57], [-0.16, 0.64, -1.1]]}, {"site": "F4", "mean": -0.83, "tensor": [[-0.8, -0.04, 0.27], [0.01, -0.94, 0.17], [0.24, 0.21, -0.76]]}, {"site": "F5", "mean": -0.87, "tensor": [[-0.76, 0.03, -0.03], [0.04, -1.02, -0.21], [-0.02, -0.16, -0.84]]}, {"site": "F6", "mean": -1.08, "tensor": [[-0.73, -0.22, 0.08], [-0.29, -1.16, -0.41], [-0.02, -0.4, -1.35]]}], "infrared_active_frequencies_cm-1": [78, 83, 111, 115, 118, 146, 153, 172, 192, 206, 208, 227, 250, 270, 288, 303, 316, 351, 369, 432, 481, 485, 488, 500], "permittivity_that_each_adds": [1.63, 1.38, 0.36, 0.21, 0.76, 0.12, 0.04, 0.14, 0.25, 0.1, 0.07, 0.22, 0.13, 0.16, 0.16, 0.03, 0.04, 0.09, 0.04, 0.12, 0.09, 0.14, 0.12, 0.06], "other_optical_frequencies_cm-1": [75, 81, 90, 94, 120, 127, 150, 164, 182, 189, 196, 237, 240, 258, 269, 277, 312, 336, 371, 425, 446, 452, 494, 523], "highest_polar_longitudinal_frequency_cm-1": 542}, "ground_state": {"method": "r²SCAN", "program": "dft", "energy_above_hull_meV_per_atom": 0, "magnetic_order": "antiferromagnetic"}, "notes_on_the_results": {"notes": ["For one entry of the Born tensor of the site F3, PBEsol+U, on its own structure, gives −0.02 e and HSE06 gives 10.77 e. So large a difference is rare in our runs, and either calculation's Born charges may be far off, as may any figure that rests on them.", "In r²SCAN the gap is under 0.3 eV, so the crystal was relaxed again in PBEsol+U, with a U of 7 eV on Cu. These results are for that crystal, and the structure that is given is the one from which it began. The new cell is 0.1% larger, and its gap on the k-mesh is 1.14 eV.", "The least direct gap is only 1.16 eV in PBEsol+U, whose gaps are usually too narrow, so the electronic permittivity and the figures that grow with it may be too large. In our tests r²SCAN's ε∞ was 7% above measurement in GaAs, but 29% in Cu₂O, whose band edge has d states.", "Of the 6.46 that the ions add to the mean permittivity, 1.63 comes from the vibration at 78 cm⁻¹ (kinetic energy 54% Ba, 29% F and 17% Cu), 1.38 from that at 83 cm⁻¹ (55% Ba, 24% F and 20% Cu) and 0.76 from that at 118 cm⁻¹ (56% F, 33% Ba and 10% Cu). The polar vibrations' mean frequency, weighted by what each adds and taken over inverse squares, is 103 cm⁻¹.", "The lowest optical vibration's kinetic energy is 84% Ba and 14% F, and the highest one's 79% F and 21% Cu.", "With so narrow a gap the electronic permittivity can be far off.", "The structure's symmetry forbids piezoelectricity.", "The remaining notes are on the crystal's structure and ground state.", "Without a U, the gap in r²SCAN of a compound with moments on an open d shell can be several times too narrow."]}, "run_times": {"this_property": ["PBEsol+U single point, 3 runs (34 atoms, spin-polarised): from 13 s to 49 s (both of those: 36 k-points) on 16 vCPUs, summing to 95 s.", "PBEsol+U search for the lowest filling of the orbitals (34 atoms, 8 k-points, spin-polarised, light settings): 5.3 min on 4 vCPUs (Intel Xeon).", "PBEsol+U relaxation (34 atoms, 48 k-points, spin-polarised, 9 steps): 73 s on 16 vCPUs (Intel Xeon).", "PBEsol+U single point with band energies, 2 runs (34 atoms, 120 k-points, spin-polarised): 59 s (bands at 92 k-points) and 80 s (bands at 21 k-points) on 16 vCPUs.", "PBEsol+U DFPT Γ-point phonons, permittivity and Born charges with their ground state (34 atoms, 60 k-points, further k-points of its own for the field's response, spin-polarised): 11 min on 16 vCPUs (Intel Xeon).", "Together these used 4.5 vCPU-hours."]}}